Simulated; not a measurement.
{"formula": "Sc3Fe2Si3", "space_group": "Cmcm", "property": "orbital make-up of the electronic states", "method": {"name": "r²SCAN, with Löwdin's projections of the states", "program": "our DFT code", "known_error": "In our tests on 61 crystals, our DFT code and VASP agreed within 0.05 eV on a centre and 1 point on a share nine times in ten, but another choice of orbitals often changes a share by 10 to 60% of itself, and typically moves a centre by 0.1 eV, or by 0.3 for an early metal's d and 0.7 for a metal's p."}, "notes": ["Our DFT code projects the states on free atoms' orbitals, made orthogonal by Löwdin's method, and our own script averages over energy, so counts and shares are approximate.", "A shell's centre is the mean energy of the middle 80% of its filled states, over all its element's atoms, and its marks are the means around their 10% and 90% points. Its count includes its share of the bonds, so a formally empty shell has one too.", "Energies are from the Fermi level, and states are counted down to −12 eV, or −17 for Sc 3d and Si 3p. A shell may have gaps between its marks, so its centre is a mean and needn't be a level. Weight in a distant band can pull a mark far out, and the centre too.", "Densities of states are of both spins, and are converged to about 5%, except beside narrow peaks and in dips. Those at the Fermi level are averaged over about 0.1 eV, so beside a steep edge they take in its tail.", "The rest of the states lies in shells that aren't named, such as most elements' outer s, or in no orbital, as between the atoms. Most metals' empty p shells aren't projected on, so their neighbours' counts and shares take in part of that weight.", "The d shell of Sc is wide enough to take in part of the neighbours' states, so its weight in the filled states and at the Fermi level can be too high.", "The remaining notes are on the crystal's structure and ground state.", "r²SCAN puts the magnetic metals Cr, Fe and Co too low in energy beside many of their compounds, so one that has been made can seem unstable, most of all where that element is among its competing phases.", "r²SCAN can give a metal moments that are too large, or that the real one lacks, and can choose the wrong order."], "structure": {"cell": {"a": 3.964, "b": 9.935, "c": 13.013}, "sites": [["Sc", "4c", 0, 0.1347, 0.25], ["Sc", "8f", 0, 0.417, 0.1129], ["Fe", "8f", 0, 0.2849, 0.583], ["Si", "4c", 0, 0.8297, 0.25], ["Si", "8f", 0, 0.1137, 0.0403]], "relaxed_in": "r²SCAN", "starting_structure": "a calculated one from the Materials Project"}, "values": {"filled_shells": {"Sc 3d": {"electrons_per_atom": 1.9, "centre_eV": -2.0, "lower_mark_eV": -6.0, "upper_mark_eV": -0.4}, "Fe 3d": {"electrons_per_atom": 6.9, "centre_eV": -2.21, "lower_mark_eV": -4.0, "upper_mark_eV": -0.6}, "Si 3p": {"electrons_per_atom": 3.3, "centre_eV": -3.14, "lower_mark_eV": -5.7, "upper_mark_eV": -1.2}}, "states_at_the_fermi_level_per_eV_per_atom": 0.35, "mean_states_per_eV_per_atom_in_ranges_from_the_fermi_level": {"−1.5 to 0 eV": 0.76, "−0.3 to 0 eV": 0.42, "0 to 0.3 eV": 0.48, "0 to 1.5 eV": 0.66}, "shares_at_the_fermi_level_percent": {"Fe 3d": 41, "Sc 3d": 40, "Si 3p": 10, "the rest": 10}, "states_at_the_fermi_level_per_eV_per_atom_of_its_element": {"Sc 3d": 0.38, "Fe 3d": 0.57, "Si 3p": 0.091}}, "ground_state": {"method": "r²SCAN", "program": "our DFT code", "energy_above_hull_meV_per_atom": 4, "magnetic_order": "antiferromagnetic"}, "notes_on_the_results": {"notes": ["Within 1.5 eV of the Fermi level the density of states, per eV and atom and averaged over about 0.1 eV, is highest (0.97) at −1.45 eV. Within 1.5 eV of the Fermi level it is lowest (0.35) at the Fermi level."]}, "run_times": {"this_property": ["Our DFT code, r²SCAN single point with density of states (16 atoms, 300 k-points, 1,620-point k-mesh for the density of states, spin-polarised): 2.9 min on 16 vCPUs (AMD EPYC)."]}}